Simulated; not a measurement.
{"series": "On HfF₄(100), a compound of Al hands one CH₃ to one Hf atom, and leaves with one of the surface's halogen atoms", "what_changes": "the ligands that stay", "about": "These values are gathered from the members' own records, and the series may have further members that aren't given here. A pair of members is compared in the methods that have both. The methods disagree on it if two put it in opposite orders, each by more than any stated margin, and it's otherwise too close to tell if one is within that margin. Signs are counted likewise. A percentage is null where the mean size is within the margin. Agreement between methods doesn't show that they're right.", "quantities": [{"quantity": "the barrier from the lowest earlier minimum on the surface to the saddle, in eV", "methods_and_checks": ["A model of a step in thermal atomic layer etching. Materials and reagents are varied systematically, so this pair needn't be a known or workable etch. A star marks what is bound to the surface. Each gas is the one written molecule, though some would condense or form dimers, as those of Al and Ga do strongly. Plane-wave PAW DFT on slabs in the DFT code, with no zero-point terms. A learned potential proposed the structures, r²SCAN+rVV10 converged them, and any other method is a single point on those. This sort missed our check against the temperatures at which chlorosilanes begin to exchange Cl for F on fluoride powders, which tests only an order. Over 14 cases, the path's highest point over the free reagent in r²SCAN+rVV10 put 16 of 22 like pairs (73%) in the measured order, where the mark was 75% and chance gives 50%. No other reagent or sort of surface was tested. Si(CH₃)₄, which doesn't react, lay above SiCl₄ on 5 of the 5 fluorides that have both values, where the mark was 5 of 6. No single step's measured barrier was found. RPBE has no dispersion term, so can put a state that dispersion binds, as it does a large adsorbed molecule, far too high. The methods' agreement is therefore also counted without it. A search with twice the effort and another seed led DFT to a highest saddle or a product over 0.1 eV lower in 8 of 28 repeated cases (by up to 1.19 eV), and to another sort of outcome in 3. On bare oxides alone, it found a lower one in 4 of 7. "], "members": [{"member": "Al(CH₃)₃", "note": "F* + Al(CH₃)₃ → CH₃* + AlF(CH₃)₂. Al goes to a terminal F of the same Hf atom. The Al–F bond is already made at the path's start, and its forming may have a barrier. In r²SCAN+rVV10 this path's own products lie 1.5 eV above the saddle.", "r²SCAN+rVV10": 0.18, "HSE06-D3(BJ)": 0.18, "rev-vdW-DF2": 0.16, "RPBE": 0.21, "ωB97M-V": 0.11}, {"member": "AlCl(CH₃)₂", "note": "F* + AlCl(CH₃)₂ → CH₃* + AlFCl(CH₃). Al goes to a terminal F of the same Hf atom. The Al–F bond is already made at the path's start, and its forming may have a barrier. In r²SCAN+rVV10 this path's own products lie 1.3 eV above the saddle. No path was converged up to one of its minima, so a higher saddle may lie there. Its own record lists a doubt. It counts from the gas bound at another site.", "r²SCAN+rVV10": 0.84, "HSE06-D3(BJ)": 0.84, "rev-vdW-DF2": 0.8, "RPBE": 0.69, "ωB97M-V": 0.8}], "agreement": {"margin": 0.03, "all methods but RPBE": {"on_each_member's_sign": {"agree": 2, "disagree": 0}, "on_each_pair's_order": {"agree": 1, "disagree": 0}}, "all methods": {"on_each_member's_sign": {"agree": 2, "disagree": 0}, "on_each_pair's_order": {"agree": 1, "disagree": 0}}, "HSE06-D3(BJ) against r²SCAN+rVV10": {"on_each_member's_sign": {"agree": 2, "disagree": 0}, "on_each_pair's_order": {"agree": 1, "disagree": 0}, "mean_difference": 0.0, "mean_absolute_difference_as_percent_of_the_mean_size": 0.0, "mean_absolute_difference_in_changes_between_members_as_percent_of_their_mean_size": 0.0}, "rev-vdW-DF2 against r²SCAN+rVV10": {"on_each_member's_sign": {"agree": 2, "disagree": 0}, "on_each_pair's_order": {"agree": 1, "disagree": 0}, "mean_difference": -0.03, "mean_absolute_difference_as_percent_of_the_mean_size": 5.9, "mean_absolute_difference_in_changes_between_members_as_percent_of_their_mean_size": 3.0}, "ωB97M-V against r²SCAN+rVV10": {"on_each_member's_sign": {"agree": 2, "disagree": 0}, "on_each_pair's_order": {"agree": 1, "disagree": 0}, "mean_difference": -0.055, "mean_absolute_difference_as_percent_of_the_mean_size": 10.8, "mean_absolute_difference_in_changes_between_members_as_percent_of_their_mean_size": 4.5}, "RPBE against r²SCAN+rVV10": {"on_each_member's_sign": {"agree": 2, "disagree": 0}, "on_each_pair's_order": {"agree": 1, "disagree": 0}, "mean_difference": -0.06, "mean_absolute_difference_as_percent_of_the_mean_size": 17.6, "mean_absolute_difference_in_changes_between_members_as_percent_of_their_mean_size": 27.3}}}, {"quantity": "the largest rise on the whole way from the reactants to the products, any desorption included, in eV", "methods_and_checks": ["A model of a step in thermal atomic layer etching. Materials and reagents are varied systematically, so this pair needn't be a known or workable etch. A star marks what is bound to the surface. Each gas is the one written molecule, though some would condense or form dimers, as those of Al and Ga do strongly. Plane-wave PAW DFT on slabs in the DFT code, with no zero-point terms. A learned potential proposed the structures, r²SCAN+rVV10 converged them, and any other method is a single point on those. This sort missed our check against the temperatures at which chlorosilanes begin to exchange Cl for F on fluoride powders, which tests only an order. Over 14 cases, the path's highest point over the free reagent in r²SCAN+rVV10 put 16 of 22 like pairs (73%) in the measured order, where the mark was 75% and chance gives 50%. No other reagent or sort of surface was tested. Si(CH₃)₄, which doesn't react, lay above SiCl₄ on 5 of the 5 fluorides that have both values, where the mark was 5 of 6. No single step's measured barrier was found. RPBE has no dispersion term, so can put a state that dispersion binds, as it does a large adsorbed molecule, far too high. The methods' agreement is therefore also counted without it. A search with twice the effort and another seed led DFT to a highest saddle or a product over 0.1 eV lower in 8 of 28 repeated cases (by up to 1.19 eV), and to another sort of outcome in 3. On bare oxides alone, it found a lower one in 4 of 7. "], "members": [{"member": "Al(CH₃)₃", "note": "F* + Al(CH₃)₃ → CH₃* + AlF(CH₃)₂. Al goes to a terminal F of the same Hf atom. The Al–F bond is already made at the path's start, and its forming may have a barrier. In r²SCAN+rVV10 this path's own products lie 1.5 eV above the saddle. In r²SCAN+rVV10 it is the leaving molecule's desorption (with any later settling of the surface), after the exchange, from the most strongly bound state that was found, into which no path was calculated. Along the path alone it's 1.96 eV.", "r²SCAN+rVV10": 2.2, "HSE06-D3(BJ)": 2.05, "rev-vdW-DF2": 1.77, "RPBE": 0.76, "ωB97M-V": 2.14}, {"member": "AlCl(CH₃)₂", "note": "F* + AlCl(CH₃)₂ → CH₃* + AlFCl(CH₃). Al goes to a terminal F of the same Hf atom. The Al–F bond is already made at the path's start, and its forming may have a barrier. In r²SCAN+rVV10 this path's own products lie 1.3 eV above the saddle. No path was converged up to one of its minima, so a higher saddle may lie there. Its own record lists a doubt. It counts from the gas bound at another site.", "r²SCAN+rVV10": 2.19, "HSE06-D3(BJ)": 2.06, "rev-vdW-DF2": 1.82, "RPBE": 0.79, "ωB97M-V": 2.12}], "agreement": {"margin": 0.03, "all methods but RPBE": {"on_each_member's_sign": {"agree": 2, "disagree": 0}, "on_each_pair's_order": {"agree": 0, "disagree": 0, "too_close_to_tell": 1}}, "all methods": {"on_each_member's_sign": {"agree": 2, "disagree": 0}, "on_each_pair's_order": {"agree": 0, "disagree": 0, "too_close_to_tell": 1}}, "HSE06-D3(BJ) against r²SCAN+rVV10": {"on_each_member's_sign": {"agree": 2, "disagree": 0}, "on_each_pair's_order": {"agree": 0, "disagree": 0, "too_close_to_tell": 1}, "mean_difference": -0.14, "mean_absolute_difference_as_percent_of_the_mean_size": 6.4, "mean_absolute_difference_in_changes_between_members_as_percent_of_their_mean_size": null}, "rev-vdW-DF2 against r²SCAN+rVV10": {"on_each_member's_sign": {"agree": 2, "disagree": 0}, "on_each_pair's_order": {"agree": 0, "disagree": 0, "too_close_to_tell": 1}, "mean_difference": -0.4, "mean_absolute_difference_as_percent_of_the_mean_size": 18.2, "mean_absolute_difference_in_changes_between_members_as_percent_of_their_mean_size": null}, "ωB97M-V against r²SCAN+rVV10": {"on_each_member's_sign": {"agree": 2, "disagree": 0}, "on_each_pair's_order": {"agree": 0, "disagree": 0, "too_close_to_tell": 1}, "mean_difference": -0.065, "mean_absolute_difference_as_percent_of_the_mean_size": 3.0, "mean_absolute_difference_in_changes_between_members_as_percent_of_their_mean_size": null}, "RPBE against r²SCAN+rVV10": {"on_each_member's_sign": {"agree": 2, "disagree": 0}, "on_each_pair's_order": {"agree": 0, "disagree": 0, "too_close_to_tell": 1}, "mean_difference": -1.42, "mean_absolute_difference_as_percent_of_the_mean_size": 64.7, "mean_absolute_difference_in_changes_between_members_as_percent_of_their_mean_size": null}}}, {"quantity": "the saddle's energy from the gas, in eV", "methods_and_checks": ["A model of a step in thermal atomic layer etching. Materials and reagents are varied systematically, so this pair needn't be a known or workable etch. A star marks what is bound to the surface. Each gas is the one written molecule, though some would condense or form dimers, as those of Al and Ga do strongly. Plane-wave PAW DFT on slabs in the DFT code, with no zero-point terms. A learned potential proposed the structures, r²SCAN+rVV10 converged them, and any other method is a single point on those. This sort missed our check against the temperatures at which chlorosilanes begin to exchange Cl for F on fluoride powders, which tests only an order. Over 14 cases, the path's highest point over the free reagent in r²SCAN+rVV10 put 16 of 22 like pairs (73%) in the measured order, where the mark was 75% and chance gives 50%. No other reagent or sort of surface was tested. Si(CH₃)₄, which doesn't react, lay above SiCl₄ on 5 of the 5 fluorides that have both values, where the mark was 5 of 6. No single step's measured barrier was found. RPBE has no dispersion term, so can put a state that dispersion binds, as it does a large adsorbed molecule, far too high. The methods' agreement is therefore also counted without it. A search with twice the effort and another seed led DFT to a highest saddle or a product over 0.1 eV lower in 8 of 28 repeated cases (by up to 1.19 eV), and to another sort of outcome in 3. On bare oxides alone, it found a lower one in 4 of 7. "], "members": [{"member": "Al(CH₃)₃", "note": "F* + Al(CH₃)₃ → CH₃* + AlF(CH₃)₂. Al goes to a terminal F of the same Hf atom. The Al–F bond is already made at the path's start, and its forming may have a barrier. In r²SCAN+rVV10 this path's own products lie 1.5 eV above the saddle.", "r²SCAN+rVV10": -1.33, "HSE06-D3(BJ)": -1.23, "rev-vdW-DF2": -1.0, "RPBE": 0.05, "ωB97M-V": -1.35}, {"member": "AlCl(CH₃)₂", "note": "F* + AlCl(CH₃)₂ → CH₃* + AlFCl(CH₃). Al goes to a terminal F of the same Hf atom. The Al–F bond is already made at the path's start, and its forming may have a barrier. In r²SCAN+rVV10 this path's own products lie 1.3 eV above the saddle. No path was converged up to one of its minima, so a higher saddle may lie there. Its own record lists a doubt.", "r²SCAN+rVV10": -1.01, "HSE06-D3(BJ)": -0.9, "rev-vdW-DF2": -0.66, "RPBE": 0.39, "ωB97M-V": -1.02}], "agreement": {"margin": 0.03, "all methods but RPBE": {"on_each_member's_sign": {"agree": 2, "disagree": 0}, "on_each_pair's_order": {"agree": 1, "disagree": 0}}, "all methods": {"on_each_member's_sign": {"agree": 0, "disagree": 2}, "on_each_pair's_order": {"agree": 1, "disagree": 0}}, "HSE06-D3(BJ) against r²SCAN+rVV10": {"on_each_member's_sign": {"agree": 2, "disagree": 0}, "on_each_pair's_order": {"agree": 1, "disagree": 0}, "mean_difference": 0.105, "mean_absolute_difference_as_percent_of_the_mean_size": 9.0, "mean_absolute_difference_in_changes_between_members_as_percent_of_their_mean_size": 3.1}, "rev-vdW-DF2 against r²SCAN+rVV10": {"on_each_member's_sign": {"agree": 2, "disagree": 0}, "on_each_pair's_order": {"agree": 1, "disagree": 0}, "mean_difference": 0.34, "mean_absolute_difference_as_percent_of_the_mean_size": 29.1, "mean_absolute_difference_in_changes_between_members_as_percent_of_their_mean_size": 6.2}, "ωB97M-V against r²SCAN+rVV10": {"on_each_member's_sign": {"agree": 2, "disagree": 0}, "on_each_pair's_order": {"agree": 1, "disagree": 0}, "mean_difference": -0.015, "mean_absolute_difference_as_percent_of_the_mean_size": 1.3, "mean_absolute_difference_in_changes_between_members_as_percent_of_their_mean_size": 3.1}, "RPBE against r²SCAN+rVV10": {"on_each_member's_sign": {"agree": 0, "disagree": 2}, "on_each_pair's_order": {"agree": 1, "disagree": 0}, "mean_difference": 1.39, "mean_absolute_difference_as_percent_of_the_mean_size": 118.8, "mean_absolute_difference_in_changes_between_members_as_percent_of_their_mean_size": 6.2}}}, {"quantity": "the adsorption energy, in eV", "methods_and_checks": ["A model of a step in thermal atomic layer etching. Materials and reagents are varied systematically, so this pair needn't be a known or workable etch. A star marks what is bound to the surface. Each gas is the one written molecule, though some would condense or form dimers, as those of Al and Ga do strongly. Plane-wave PAW DFT on slabs in the DFT code, with no zero-point terms. A learned potential proposed the structures, r²SCAN+rVV10 converged them, and any other method is a single point on those. This sort missed our check against the temperatures at which chlorosilanes begin to exchange Cl for F on fluoride powders, which tests only an order. Over 14 cases, the path's highest point over the free reagent in r²SCAN+rVV10 put 16 of 22 like pairs (73%) in the measured order, where the mark was 75% and chance gives 50%. No other reagent or sort of surface was tested. Si(CH₃)₄, which doesn't react, lay above SiCl₄ on 5 of the 5 fluorides that have both values, where the mark was 5 of 6. No single step's measured barrier was found. RPBE has no dispersion term, so can put a state that dispersion binds, as it does a large adsorbed molecule, far too high. The methods' agreement is therefore also counted without it. A search with twice the effort and another seed led DFT to a highest saddle or a product over 0.1 eV lower in 8 of 28 repeated cases (by up to 1.19 eV), and to another sort of outcome in 3. On bare oxides alone, it found a lower one in 4 of 7. "], "members": [{"member": "Al(CH₃)₃", "note": "F* + Al(CH₃)₃ → CH₃* + AlF(CH₃)₂. The gas is bound as an adduct, by its Al to the surface's F.", "r²SCAN+rVV10": -1.51, "HSE06-D3(BJ)": -1.41, "rev-vdW-DF2": -1.15, "RPBE": -0.16, "ωB97M-V": -1.46}, {"member": "AlCl(CH₃)₂", "note": "F* + AlCl(CH₃)₂ → CH₃* + AlFCl(CH₃). The gas is bound as an adduct, by its Al to the surface's F. Its own record lists a doubt.", "r²SCAN+rVV10": -1.85, "HSE06-D3(BJ)": -1.74, "rev-vdW-DF2": -1.45, "RPBE": -0.3, "ωB97M-V": -1.82}], "agreement": {"margin": 0.03, "all methods but RPBE": {"on_each_member's_sign": {"agree": 2, "disagree": 0}, "on_each_pair's_order": {"agree": 1, "disagree": 0}}, "all methods": {"on_each_member's_sign": {"agree": 2, "disagree": 0}, "on_each_pair's_order": {"agree": 1, "disagree": 0}}, "HSE06-D3(BJ) against r²SCAN+rVV10": {"on_each_member's_sign": {"agree": 2, "disagree": 0}, "on_each_pair's_order": {"agree": 1, "disagree": 0}, "mean_difference": 0.105, "mean_absolute_difference_as_percent_of_the_mean_size": 6.3, "mean_absolute_difference_in_changes_between_members_as_percent_of_their_mean_size": 2.9}, "rev-vdW-DF2 against r²SCAN+rVV10": {"on_each_member's_sign": {"agree": 2, "disagree": 0}, "on_each_pair's_order": {"agree": 1, "disagree": 0}, "mean_difference": 0.38, "mean_absolute_difference_as_percent_of_the_mean_size": 22.6, "mean_absolute_difference_in_changes_between_members_as_percent_of_their_mean_size": 11.8}, "ωB97M-V against r²SCAN+rVV10": {"on_each_member's_sign": {"agree": 2, "disagree": 0}, "on_each_pair's_order": {"agree": 1, "disagree": 0}, "mean_difference": 0.04, "mean_absolute_difference_as_percent_of_the_mean_size": 2.4, "mean_absolute_difference_in_changes_between_members_as_percent_of_their_mean_size": 5.9}, "RPBE against r²SCAN+rVV10": {"on_each_member's_sign": {"agree": 2, "disagree": 0}, "on_each_pair's_order": {"agree": 1, "disagree": 0}, "mean_difference": 1.45, "mean_absolute_difference_as_percent_of_the_mean_size": 86.3, "mean_absolute_difference_in_changes_between_members_as_percent_of_their_mean_size": 58.8}}}, {"quantity": "the reaction energy, in eV", "methods_and_checks": ["A model of a step in thermal atomic layer etching. Materials and reagents are varied systematically, so this pair needn't be a known or workable etch. A star marks what is bound to the surface. Each gas is the one written molecule, though some would condense or form dimers, as those of Al and Ga do strongly. Plane-wave PAW DFT on slabs in the DFT code, with no zero-point terms. A learned potential proposed the structures, r²SCAN+rVV10 converged them, and any other method is a single point on those. This sort missed our check against the temperatures at which chlorosilanes begin to exchange Cl for F on fluoride powders, which tests only an order. Over 14 cases, the path's highest point over the free reagent in r²SCAN+rVV10 put 16 of 22 like pairs (73%) in the measured order, where the mark was 75% and chance gives 50%. No other reagent or sort of surface was tested. Si(CH₃)₄, which doesn't react, lay above SiCl₄ on 5 of the 5 fluorides that have both values, where the mark was 5 of 6. No single step's measured barrier was found. RPBE has no dispersion term, so can put a state that dispersion binds, as it does a large adsorbed molecule, far too high. The methods' agreement is therefore also counted without it. A search with twice the effort and another seed led DFT to a highest saddle or a product over 0.1 eV lower in 8 of 28 repeated cases (by up to 1.19 eV), and to another sort of outcome in 3. On bare oxides alone, it found a lower one in 4 of 7. "], "members": [{"member": "Al(CH₃)₃", "note": "F* + Al(CH₃)₃ → CH₃* + AlF(CH₃)₂.", "r²SCAN+rVV10": 0.18, "HSE06-D3(BJ)": 0.15, "rev-vdW-DF2": 0.2, "RPBE": 0.33, "ωB97M-V": 0.14}, {"member": "AlCl(CH₃)₂", "note": "F* + AlCl(CH₃)₂ → CH₃* + AlFCl(CH₃). Its own record lists a doubt.", "r²SCAN+rVV10": 0.34, "HSE06-D3(BJ)": 0.31, "rev-vdW-DF2": 0.37, "RPBE": 0.49, "ωB97M-V": 0.31}], "agreement": {"margin": 0.03, "all methods but RPBE": {"on_each_member's_sign": {"agree": 2, "disagree": 0}, "on_each_pair's_order": {"agree": 1, "disagree": 0}}, "all methods": {"on_each_member's_sign": {"agree": 2, "disagree": 0}, "on_each_pair's_order": {"agree": 1, "disagree": 0}}, "HSE06-D3(BJ) against r²SCAN+rVV10": {"on_each_member's_sign": {"agree": 2, "disagree": 0}, "on_each_pair's_order": {"agree": 1, "disagree": 0}, "mean_difference": -0.03, "mean_absolute_difference_as_percent_of_the_mean_size": 11.5, "mean_absolute_difference_in_changes_between_members_as_percent_of_their_mean_size": 0.0}, "rev-vdW-DF2 against r²SCAN+rVV10": {"on_each_member's_sign": {"agree": 2, "disagree": 0}, "on_each_pair's_order": {"agree": 1, "disagree": 0}, "mean_difference": 0.025, "mean_absolute_difference_as_percent_of_the_mean_size": 9.6, "mean_absolute_difference_in_changes_between_members_as_percent_of_their_mean_size": 6.2}, "ωB97M-V against r²SCAN+rVV10": {"on_each_member's_sign": {"agree": 2, "disagree": 0}, "on_each_pair's_order": {"agree": 1, "disagree": 0}, "mean_difference": -0.035, "mean_absolute_difference_as_percent_of_the_mean_size": 13.5, "mean_absolute_difference_in_changes_between_members_as_percent_of_their_mean_size": 6.2}, "RPBE against r²SCAN+rVV10": {"on_each_member's_sign": {"agree": 2, "disagree": 0}, "on_each_pair's_order": {"agree": 1, "disagree": 0}, "mean_difference": 0.15, "mean_absolute_difference_as_percent_of_the_mean_size": 57.7, "mean_absolute_difference_in_changes_between_members_as_percent_of_their_mean_size": 0.0}}}]}